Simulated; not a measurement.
{"formula": "BaIrCuGa2", "space_group": "P4/mmm", "property": "relaxed structure and formation energy", "method": {"name": "r²SCAN", "program": "dft", "known_error": "On alloys and other crystals with few anions or none in our tests, it missed measured formation enthalpies by 0.05 eV per atom and volumes by 1.5% on average. Its competing phases and elements may have used any of our builds. Put on one zero, their energies agreed within 0.13 meV per atom in nine of ten, but about one magnetic run in fifty ended in another state."}, "notes": ["A learned potential took the relaxation's first steps, and DFT finished it. No distortion of lower symmetry was looked for, except any that an order of spins or orbitals brings, so the crystal may be unstable against one.", "The values with spin–orbit coupling rest on a further run, with no atom moved. All the others leave it out.", "The hull is built from a list of measured and predicted phases of these elements, in the same method. Most of those were relaxed by a learned potential and then loosely by DFT, which in a few left the potential's cell as it was.", "In our tests the cohesive energies of 22 transition metals missed by 0.4 eV per atom on average, and a compound carries its elements' errors in proportion.", "The states at the Fermi level are averaged over about 0.1 eV.", "The formation energy is relative to bcc Ba, fcc Ir, fcc Cu and α-Ga.", "Our list of phases has no other structure of this formula, so none was compared."], "values": {"formation_energy_eV_per_atom": -0.422, "energy_above_hull_meV_per_atom": 75, "cohesive_energy_eV_per_atom": 4.17, "band_gap_eV": 0.0, "states_at_fermi_level_per_eV_per_atom": 0.3, "unenhanced_sommerfeld_coefficient_mJ_per_K2_per_mol_of_atoms": 0.7, "density_g_per_cm3": 7.77, "volume_Å3_per_atom": 22.77, "magnetic_order": "none", "formation_energy_with_spin_orbit_eV_per_atom": -0.42, "band_gap_with_spin_orbit_eV": 0.0, "states_at_fermi_level_with_spin_orbit_per_eV_per_atom": 0.28, "dimensions_of_bonding": 3, "is_polar": false, "nearest_neighbours_Å": {"Ir–Ga": 2.37, "Ir–Cu": 2.54, "Ba–Cu": 3.35}, "neighbours": {"Ba": "4 Cu at 3.35 Å and 8 Ga at 3.47 Å [cuboctahedron]", "Ir": "4 Ga at 2.37 Å and 2 Cu at 2.54 Å", "Cu": "2 Ir at 2.54 Å (180° apart) and 4 Ba at 3.35 Å", "Ga": "2 Ir at 2.37 Å (180° apart), 4 Ga at 3.35 Å, 4 Ba at 3.47 Å and 4 Cu at 3.47 Å"}, "lowest_mixture_of_other_formulas": [{"formula": "BaIr2Ga2", "space_group": "Fddd", "share_of_atoms": 0.5, "formation_energy_eV_per_atom": -0.648, "structure_is_from": "OQMD"}, {"formula": "BaGa2", "space_group": "P6/mmm", "share_of_atoms": 0.3, "formation_energy_eV_per_atom": -0.577, "structure_is_from": "the Materials Project"}, {"formula": "Cu", "share_of_atoms": 0.2}], "energy_above_that_mixture_meV_per_atom": 75}, "structure": {"cell": {"a": 4.737, "c": 5.072}, "sites": [["Ba", "1a", 0, 0, 0], ["Ir", "1d", 0.5, 0.5, 0.5], ["Cu", "1c", 0.5, 0.5, 0], ["Ga", "2e", 0, 0.5, 0.5]], "relaxed_in": "r²SCAN", "before_relaxation": {"source": "a calculated one from the Alexandria database", "space_group": "P4/mmm", "cell": {"a": 4.793, "c": 5.103}, "sites": [["Ba", "1a", 0, 0, 0], ["Ir", "1d", 0.5, 0.5, 0.5], ["Cu", "1c", 0.5, 0.5, 0], ["Ga", "2e", 0, 0.5, 0.5]]}}, "notes_on_the_results": {"notes": ["No lower state came from starting with parallel spins.", "Its electrons could fill whole bands, but these overlap the next by at least 0.72 eV."]}, "run_times": {"relaxation_and_ground_state": ["The learned potential PET-MAD, first guess at the structure, which DFT may not use (5 atoms): 10 s on 4 vCPUs (AMD EPYC).", "r²SCAN single point, 5 runs (5 atoms): from 9 s (5×5×5 k-mesh, spin-polarised) to 13 s (768 k-points) on 4 vCPUs (AMD EPYC), summing to 54 s.", "r²SCAN relaxation (5 atoms, 320 k-points, 4 steps): 12 s on 4 vCPUs (AMD EPYC).", "r²SCAN single point with band energies (5 atoms, 360 k-points, bands at 193 k-points): 15 s on 4 vCPUs (AMD EPYC).", "r²SCAN single point with density of states (5 atoms, 216 k-points, 1,728-point k-mesh for the density of states): 17 s on 4 vCPUs (AMD EPYC).", "r²SCAN+SOC single point with density of states (5 atoms, 216 k-points, 1,728-point k-mesh for the density of states): 13 s on 16 vCPUs (AMD EPYC).", "Together these used 11 vCPU-minutes."]}}